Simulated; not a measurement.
{"formula": "Mg3Pt2", "space_group": "C2/m", "property": "electric field gradients and quadrupole couplings", "method": {"name": "r²SCAN", "program": "dft", "known_error": "These runs use's own PAW data, which differ from the ground state's."}, "notes": ["The gradients are for atoms at rest. Vzz is the tensor's principal value of largest size. A coupling is the size of eQVzz/h, for the isotope's tabulated quadrupole moment Q (Stone, IAEA, INDC(NDS)-0833, 2021). A site's number counts its element's sites in the structure's order.", "Spin–orbit coupling is left out, which can move the gradients at and beside Pt. In our tests it moved some heavy elements' by next to nothing, and Bi's in Bi₂Se₃ by over half."], "caution": "Some of these results are doubtful; see the notes after them.", "structure": {"cell": {"a": 13.798, "b": 4.436, "c": 5.553, "beta": 107.58}, "sites": [["Mg", "2a", 0, 0, 0], ["Mg", "2c", 0, 0, 0.5], ["Mg", "4i", 0.2084, 0, 0.3138], ["Mg", "4i", 0.3915, 0, 0.1172], ["Pt", "4i", 0.198, 0, 0.8028], ["Pt", "4i", 0.4052, 0, 0.6314]], "relaxed_in": "r²SCAN", "starting_structure": "a calculated one from the Alexandria database"}, "values": {"sites": {"Mg1": {"Vzz_1e21_V_per_m2": 0.78, "asymmetry": 0.23, "isotope": "25Mg", "quadrupole_coupling_size_MHz": 3.73, "highest_NQR_line_MHz": 1.11}, "Mg2": {"Vzz_1e21_V_per_m2": 1.41, "asymmetry": 0.47, "isotope": "25Mg", "quadrupole_coupling_size_MHz": 6.77, "highest_NQR_line_MHz": 1.95}, "Mg3": {"Vzz_1e21_V_per_m2": 0.73, "asymmetry": 0.17, "isotope": "25Mg", "quadrupole_coupling_size_MHz": 3.49, "highest_NQR_line_MHz": 1.04}, "Mg4": {"Vzz_1e21_V_per_m2": -0.42, "asymmetry": 0.52, "isotope": "25Mg", "quadrupole_coupling_size_MHz": 2.0, "highest_NQR_line_MHz": 0.573}, "Pt1": {"Vzz_1e21_V_per_m2": 2.98, "asymmetry": 0.89, "Vzz_axis": "at 58° to its shortest bond (to Mg)"}, "Pt2": {"Vzz_1e21_V_per_m2": 1.95, "asymmetry": 1.0}}}, "ground_state": {"method": "r²SCAN", "program": "dft", "energy_above_hull_meV_per_atom": 54, "magnetic_order": "none"}, "notes_on_the_results": {"notes": ["By Löwdin's projections in the DFT code, Pt1's d orbitals hold 9.47 electrons, and dxy + dx²−y² − (dxz + dyz)/2 − dz² is −0.01, with z along the axis of Vzz; Pt2's d orbitals hold 9.47 electrons, and dxy + dx²−y² − (dxz + dyz)/2 − dz² is +0.01, with z along the axis of Vzz. These counts move charge from anions to cations, so they compare only between sites with like neighbours, and to about 0.03 electron. A positive imbalance makes Vzz more positive, but uneven p orbitals, which aren't counted, often outweigh it.", "The gradient at Pt1 and Pt2 is what is left of large parts that cancel.", "At Mg1, Mg2, Mg3 and Mg4, a coarser mesh of k-points may change the gradient by up to a quarter, or by 0.04 × 10²¹ V/m² where it is small.", "We haven't compared a gradient at Pt1 and Pt2 with measurement, so the known error doesn't cover it.", "Where the asymmetry is near 1, Vzz's sign and axis say little.", "The remaining notes are on the crystal's structure and ground state.", "The crystal lies 54 meV per atom above another structure of this formula, one from our own calculations in space group C2/c."]}, "run_times": {"this_property": ["r²SCAN single point with electric field gradients (10 atoms, 2,700 k-points): 83 s on 16 vCPUs (Intel Xeon).", "r²SCAN single point with electric field gradients on a coarser k-mesh as a check (10 atoms, 1,296 k-points): 2.7 min on 4 vCPUs (Intel Xeon).", "r²SCAN single point (10 atoms, 576 k-points): 14 s on 16 vCPUs (AMD EPYC).", "Together these used 37 vCPU-minutes."]}}